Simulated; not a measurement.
{"formula": "Sr3NbAs4", "space_group": "Pnma", "property": "orbital make-up of the electronic states", "method": {"name": "r²SCAN+rVV10, with Löwdin's projections of the states", "program": "our DFT code", "known_error": "In our tests on 61 crystals, our DFT code and VASP agreed within 0.05 eV on a centre and 1 point on a share nine times in ten, but another choice of orbitals often changes a share by 10 to 60% of itself, and typically moves a centre by 0.1 eV, or by 0.3 for an early metal's d and 0.7 for a metal's p."}, "notes": ["Our DFT code projects the states on free atoms' orbitals, made orthogonal by Löwdin's method, and our own script averages over energy, so counts and shares are approximate.", "A shell's centre is the mean energy of the middle 80% of its filled states, over all its element's atoms, and its marks are the means around their 10% and 90% points. Its count includes its share of the bonds, so a formally empty shell has one too.", "Energies are from the Fermi level, and states are counted down to −17 eV. A shell may have gaps between its marks, so its centre is a mean and needn't be a level. Weight in a distant band can pull a mark far out, and the centre too.", "Densities of states are of both spins, and are converged to about 5%, except beside narrow peaks and in dips. Those at the Fermi level are averaged over about 0.1 eV, so beside a steep edge they take in its tail.", "The rest of the states lies in shells that aren't named, such as most elements' outer s, or in no orbital, as between the atoms. Most metals' empty p shells aren't projected on, so their neighbours' counts and shares take in part of that weight.", "The empty d shell of Sr is projected on for the shares, and not for the counts.", "The d shell of Sr is wide enough to take in part of the neighbours' states, so its weight at the Fermi level can be too high."], "caution": "Some of these results are doubtful; see the notes after them.", "values": {"filled_shells": {"Nb 4d": {"electrons_per_atom": 4.3, "centre_eV": -2.55, "lower_mark_eV": null, "upper_mark_eV": -1.0}, "As 4s": {"electrons_per_atom": 1.7, "centre_eV": -10.41, "lower_mark_eV": -11.7, "upper_mark_eV": -8.3}, "As 4p": {"electrons_per_atom": 4.2, "centre_eV": -2.39, "lower_mark_eV": -3.9, "upper_mark_eV": -1.0}}, "states_at_the_fermi_level_per_eV_per_atom": 0.11, "mean_states_per_eV_per_atom_in_ranges_from_the_fermi_level": {"−1.5 to 0 eV": 0.41, "−0.3 to 0 eV": 0.13, "0 to 0.3 eV": 0.14, "0 to 1.5 eV": 0.37}, "shares_at_the_fermi_level_percent": {"As 4p": 46, "Nb 4d": 28, "Sr 4d": 16, "As 4s": 5, "the rest": 5}, "states_at_the_fermi_level_per_eV_per_atom_of_its_element": {"Sr 4d": 0.046, "Nb 4d": 0.24, "As 4s": 0.011, "As 4p": 0.097}}, "structure": {"cell": {"a": 8.818, "b": 10.565, "c": 9.6}, "sites": [["Sr", "4c", 0.1351, 0.25, 0.081], ["Sr", "8d", 0.0586, 0.55, 0.3067], ["Nb", "4c", 0.237, 0.25, 0.5213], ["As", "4c", 0.186, 0.25, 0.7671], ["As", "4c", 0.4902, 0.25, 0.0988], ["As", "8d", 0.1419, 0.5398, 0.9797]], "relaxed_in": "r²SCAN+rVV10", "starting_structure": "a calculated one from the Alexandria database"}, "ground_state": {"method": "r²SCAN+rVV10", "program": "our DFT code", "energy_above_hull_meV_per_atom": 89, "magnetic_order": "none"}, "notes_on_the_results": {"notes": ["Part of Nb 4d lies far down, among the s bands, which pull its lower mark down to −6.3 eV, so that isn't given as a value.", "Averaged over about 0.1 eV, the curve that gives the ranges' means has 0.050 at its own Fermi level, so the figures at the Fermi level depend much on how the states are smeared and sampled.", "Within 1.5 eV of the Fermi level the density of states, per eV and atom and averaged over about 0.1 eV, is highest (0.98) at the lower end of that range. Within 1.5 eV of the Fermi level it is lowest (0.050) at the Fermi level.", "The remaining notes are on the crystal's structure and ground state.", "The ground state's bands, in r²SCAN+rVV10, touch or overlap only slightly, and that functional can close a real gap."]}, "run_times": {"this_property": ["Our DFT code, r²SCAN+rVV10 single point with density of states, 2 runs (32 atoms, 4×4×4 k-mesh, 392-point k-mesh for the density of states): 5.8 to 7.1 min each on 16 vCPUs (Intel Xeon).", "Of these, the runs added for the analysis of the shells (methods run: r²SCAN+rVV10) used 1.9 vCPU-hours.", "Of these, the runs added for the analysis of the Fermi level (methods run: r²SCAN+rVV10) used 93 vCPU-minutes.", "A calculation may also rest on runs that weren't added for it."]}}